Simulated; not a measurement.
{"formula": "CrCl2", "space_group": "Pnnm", "property": "effective masses", "method": {"name": "r²SCAN+U without spin–orbit coupling or phonons, as the bare bands' conductivity masses, averaged over each edge's carriers at 300 K", "program": "The DFT code and BoltzTraP2 26.3.1"}, "notes": ["A carrier's mass is the harmonic mean over directions.", "The distance to the next band is the least at one k-point, among the states within 0.1 eV of the edge.", "The masses are averaged over magnetic domains.", "The moments are held in their order, which a real crystal may have lost at 300 K. Another order, even of nearly the same energy, can halve or double a heavy mass.", "These masses can depend strongly on the U, and with the same U two codes differed by a quarter in one of our tests. Real carriers in such a crystal may hop as small polarons, which are left out.", "The remaining notes are on the crystal's structure and ground state.", "In our tests on five chlorides and bromides, the gap in r²SCAN with a U was up to 1.5 eV too narrow.", "r²SCAN+U can choose the wrong magnetic order, or give one to a crystal that really has none."], "caution": "Some of these results are doubtful; see the notes after them.", "values": {"electron_mass_mₑ": 2.9, "electron_masses_by_direction_mₑ": {"along c": 1.3, "along a": 7.8, "along b": 9.3}, "electron_density_of_states_mass_mₑ": 8.5, "effective_density_of_conduction_states_at_300_K_per_cm3": 6.2e+20, "distance_to_the_next_conduction_band_of_its_spin_eV": 0.0, "hole_mass_mₑ": 5.4, "hole_masses_by_direction_mₑ": {"along b": 3.4, "along a": 5.7, "along c": 12}, "hole_density_of_states_mass_mₑ": 6.4, "effective_density_of_valence_states_at_300_K_per_cm3": 4.1e+20, "distance_to_the_next_valence_band_of_its_spin_eV": 0.08}, "structure": {"cell": {"a": 6.046, "b": 6.71, "c": 3.472}, "sites": [["Cr", "2a", 0, 0, 0], ["Cl", "4g", 0.2765, 0.3607, 0]], "relaxed_in": "r²SCAN+U (U = 1 eV on Cr)", "starting_structure": "a measured one from the Crystallography Open Database"}, "ground_state": {"method": "r²SCAN+U", "program": "dft", "energy_above_hull_meV_per_atom": 0, "magnetic_order": "antiferromagnetic"}, "notes_on_the_results": {"notes": ["The gap of these bands, 1.90 eV, is well under HSE06's, 3.53, but HSE06 can overstate the gaps of such compounds, so either may be the nearer.", "The magnetic cell is twice as large as the crystal's primitive cell. That folds the bands, so the next band can be the same one, brought from another wavevector.", "The remaining notes are on the crystal's structure and ground state.", "The lowest calculated mixture of competing phases rests on the fitted energy of Cr, with which that metal's compounds are usually off by 0.1 eV for each of its atoms, and seldom by over 0.3. Alloys and other metal-rich compounds of Cr are left out in r²SCAN+U, and one of them might lower the mixture.", "In its magnetic order, a distortion strains the crystal by up to 0.6%, which is averaged out in the structure that is given."], "on_the_method": {"known_error": "We have no test on magnets or on bands as narrow as its holes', whose masses depend strongly on the functional and the U, and whose real carriers often hop as small polarons."}}, "run_times": {"this_property": ["r²SCAN+U single point with band energies, 6 runs (12 atoms, 128 k-points, spin-polarised): from 13 s (bands at 1 k-point) to 41 s (bands at 320 k-points) on 16 vCPUs (AMD EPYC), summing to 3.0 min.", "BoltzTraP2, band interpolation and Boltzmann transport (12 atoms, 8 bands, 577 irreducible k-points): 7 s on 4 vCPUs (AMD EPYC).", "Together these used 48 vCPU-minutes."]}}